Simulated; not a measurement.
{"formula": "MgFeVMo3O14", "space_group": "P2_1", "property": "magnetic ground state among collinear orders", "method": {"name": "r²SCAN+U (U = 2.5 eV on Fe, 1 eV on V and 2.7 eV on Mo)", "program": "dft", "known_error": "On oxides and halides with a U in our tests, it told rightly whether a magnet has a net moment or is an antiferromagnet in 158 of 184, missed measured ordered moments by 0.3 μB on average, and gave an order to 10 of 11 that really have none. Its competing phases and elements may have used any of our builds. Put on one zero, their energies agreed within 0.13 meV per atom in nine of ten, but about one magnetic run in fifty ended in another state."}, "notes": ["The moments are spins alone, and a site's is that within a sphere whose radius is about 0.4 of its atom's shortest bond.", "A label such as O1 counts that element's sites, in the structure's order.", "In our tests on oxides, the gap in r²SCAN with a U missed measured ones by 0.5 eV on average, and was about as often too wide as too narrow."], "caution": "Some of these results are doubtful; see the notes after them.", "structure": {"cell": {"a": 8.323, "b": 8.997, "c": 8.534, "beta": 112.7}, "sites": [["Mg", "2a", 0.25, 0.0021, 0.4305], ["Fe", "2a", 0.2361, 0.0052, 0.0573], ["V", "2a", 0.1171, 0.6456, 0.9025], ["Mo", "2a", 0.0461, 0.627, 0.365], ["Mo", "2a", 0.3853, 0.3629, 0.6004], ["Mo", "2a", 0.4478, 0.3864, 0.1384], ["O", "2a", 0.0565, 0.0961, 0.8541], ["O", "2a", 0.1023, 0.086, 0.5463], ["O", "2a", 0.0964, 0.0754, 0.1888], ["O", "2a", 0.1163, 0.8088, 0.4001], ["O", "2a", 0.1268, 0.8112, 0.0018], ["O", "2a", 0.1899, 0.667, 0.7548], ["O", "2a", 0.2355, 0.4971, 0.4439], ["O", "2a", 0.262, 0.5124, 0.0582], ["O", "2a", 0.3048, 0.3281, 0.7513], ["O", "2a", 0.3757, 0.2015, 0.1019], ["O", "2a", 0.3879, 0.1974, 0.4989], ["O", "2a", 0.3972, 0.9339, 0.2929], ["O", "2a", 0.4021, 0.9356, 0.951], ["O", "2a", 0.4537, 0.916, 0.6428]], "relaxed_in": "r²SCAN+U (U = 2.5 eV on Fe, 1 eV on V and 2.7 eV on Mo)", "starting_structure": "a calculated one from the Materials Project"}, "values": {"magnetic_order": "antiferromagnetic", "kind_of_order_is_decided_in_this_method": true, "net_moment_μB_per_formula_unit": 0.0, "site_moments_μB": {"Fe": [3.98, -3.98], "O1": [0.06, -0.06], "O3": [0.08, -0.08], "O5": [0.1, -0.1], "O10": [0.04, -0.04], "O12": [0.05, -0.05], "O13": [0.05, -0.05]}, "list_of_orders": [{"order": "spins opposed in all of the Fe–Fe pairs at 5.80 Å, all at 6.62 Å and none at 8.43 Å", "energy_meV_per_magnetic_atom": -2.3}, {"order": "the ground state's order (spins opposed in all of the Fe–Fe pairs at 5.80 Å, all at 6.62 Å and all at 8.43 Å)", "energy_meV_per_magnetic_atom": -2.1}, {"order": "spins opposed in none of the Fe–Fe pairs at 5.80 Å, all at 6.62 Å and none at 8.43 Å", "energy_meV_per_magnetic_atom": -1.3}, {"order": "spins opposed in all of the Fe–Fe pairs at 5.80 Å, none at 6.62 Å and all at 8.43 Å", "energy_meV_per_magnetic_atom": -1.2}, {"order": "parallel spins", "energy_meV_per_magnetic_atom": 0}]}, "ground_state": {"method": "r²SCAN+U", "program": "dft", "energy_above_hull_meV_per_atom": 16}, "notes_on_the_results": {"notes": ["By their coarse meshes of k-points, the list's energies can be several meV off.", "Spins are opposed in all of the Fe–Fe pairs at 5.80 Å and in all at 6.62 Å. The spins form alternating (010) layers, 4.5 Å apart.", "This is the lowest state found from ten collinear starts. The list's distances and energies, per Fe, are from rougher runs with fewer k-points, on the structure relaxed from parallel spins. With the full k-points, and relaxed only where that promised a gain, this state lies 2.1 meV per Fe below parallel spins. Relaxing this order promised next to no gain, so its structure is the one to which the parallel start relaxed. The order that is lowest in the list has no final run to set against this one, so the pattern of the opposed spins is in doubt. The list leaves out further states, from −1.1 up."]}}